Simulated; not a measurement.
{"formula": "NaNd(SO4)2", "space_group": "P-1", "property": "orbital make-up of the electronic states", "method": {"name": "r²SCAN, with Löwdin's projections of the states", "program": "our DFT code", "known_error": "In our tests on 61 crystals, our DFT code and VASP agreed within 0.05 eV on a centre and 1 point on a share nine times in ten, but another choice of orbitals often changes a share by 10 to 60% of itself, and typically moves a centre by 0.1 eV, or by 0.3 for an early metal's d and 0.7 for a metal's p."}, "notes": ["Our DFT code projects the states on free atoms' orbitals, made orthogonal by Löwdin's method, and our own script averages over energy, so counts and shares are approximate.", "A shell's centre is the mean energy of the middle 80% of its filled states, over all its element's atoms, and its marks are the means around their 10% and 90% points. Its count includes its share of the bonds, so a formally empty shell has one too.", "What a shell has below the lowest energy that is counted, as in the 2s bands of N, O and F, is left out, so its count can be short.", "Energies are from the valence-band top, and states are counted down to −12 eV. A shell may have gaps between its marks, so its centre is a mean and needn't be a level. Weight in a distant band can pull a mark far out, and the centre too.", "The shares of the highest filled and the lowest empty state are means over any states that are degenerate with them. Those within 0.3 eV can differ, since a flatter band nearby can outweigh that state.", "The rest of the states lies in shells that aren't named, such as most elements' outer s, or in no orbital, as between the atoms. Most metals' empty p shells aren't projected on, so their neighbours' counts and shares take in part of that weight.", "The d shell of Nd is wide enough to take in part of the neighbours' states, so its weight in the filled states can be too high.", "The remaining notes are on the crystal's structure and ground state.", "Nd is calculated as trivalent, with its 4f electrons held in the core, so their moment and levels are left out. Its PAW file is pslibrary's, regenerated with an added f projector that was set by agreement with VASP.", "The gap in r²SCAN is usually too narrow, but the 4f levels that are left out, above all Pr's and Tb's, can really lie inside a wide gap, and make the real one narrower still."], "values": {"filled_shells": {"Nd 5d": {"electrons_per_atom": 1.1, "centre_eV": -4.02, "lower_mark_eV": -7.6, "upper_mark_eV": -1.0}, "S 3p": {"electrons_per_atom": 1.2, "centre_eV": -6.2, "lower_mark_eV": -6.7, "upper_mark_eV": -4.5}, "O 2p": {"electrons_per_atom": 4.9, "centre_eV": -2.88, "lower_mark_eV": -6.7, "upper_mark_eV": -0.5}}, "shares_within_0.3_eV_of_the_valence_band_top_percent": {"O 2p": 98, "the rest": 1}, "shares_within_0.3_eV_of_the_conduction_band_bottom_percent": {"Nd 5d": 78, "O 2p": 5, "S 3p": 5, "the rest": 12}, "shares_of_the_highest_filled_state_percent": {"O 2p": 99, "the rest": 1}, "shares_of_the_lowest_empty_state_percent": {"Nd 5d": 76, "S 3p": 6, "O 2p": 4, "the rest": 14}}, "structure": {"cell": {"a": 6.313, "b": 6.952, "c": 7.123, "alpha": 99.05, "beta": 96.35, "gamma": 90.7}, "sites": [["Na", "2i", 0.0595, 0.193, 0.2876], ["Nd", "2i", 0.3618, 0.6947, 0.2048], ["S", "2i", 0.1323, 0.3177, 0.7856], ["S", "2i", 0.4361, 0.7873, 0.7144], ["O", "2i", 0.0023, 0.1608, 0.8406], ["O", "2i", 0.0175, 0.5268, 0.2494], ["O", "2i", 0.247, 0.2458, 0.621], ["O", "2i", 0.2856, 0.7927, 0.5404], ["O", "2i", 0.3026, 0.393, 0.9445], ["O", "2i", 0.3115, 0.794, 0.879], ["O", "2i", 0.4108, 0.0446, 0.2535], ["O", "2i", 0.4399, 0.391, 0.3126]], "relaxed_in": "r²SCAN", "starting_structure": "a measured one from the Crystallography Open Database"}, "ground_state": {"method": "r²SCAN", "program": "our DFT code", "energy_above_hull_meV_per_atom": 0, "magnetic_order_without_4f_moments": "none"}, "run_times": {"this_property": ["Our DFT code, r²SCAN single point with density of states (24 atoms, 4×4×4 k-mesh, 576-point k-mesh for the density of states): 63 s on 16 vCPUs (AMD EPYC)."]}}